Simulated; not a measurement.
{"formula": "AlVO3", "space_group": "P2_1/m", "property": "lattice thermal conductivity", "of": {"temperature_K": 600}, "method": {"name": "the phonons' Boltzmann equation with three-phonon, four-phonon and isotope scattering but none by spins, and wave-like tunnelling between branches, on forces from r²SCAN+U", "program": "The DFT code, phono3py 4.13 and FourPhonon 1.3, with our own scripts for the force constants", "known_error": "In our test of r²SCAN near 300 K on 44 crystals that are bonded in three dimensions, it lay typically 13% above single crystals' measured values and 50% above polycrystals', and one in ten was off by a factor of 2. None of those was a metal or a magnet, or held hydrogen."}, "notes": ["The conductivity is a mean over directions, for the perfect lattice as it is at 0 K, whether or not that survives to this temperature.", "The force constants were fitted to the forces in 70 randomly displaced supercells, with Born charges found by perturbation theory with PBEsol+U, on the crystal as relaxed in that, with a U of 2.4 eV on V.", "The strongest bonds set the cubic forces' share, which says little of a loosely held atom.", "The carriers' medians are weighted by the heat that each mode carries, and that of the free path needn't be the product of the other two. These medians follow whichever modes still carry the heat, so more scattering can raise them.", "Branches are counted from the lowest at each wavevector.", "The phonons' mesh has 945 wavevectors, and a listed mode's share of the heat is that of all its equivalent wavevectors together. The modes nearest Γ also stand for the longer waves that the mesh misses, so their shares, and those of the lowest frequencies, depend on the mesh.", "Tunnelling between branches is in the conductivity, and is left out of the shares of the heat and of the medians.", "The crystal is taken as perfectly ordered, and any mixing of its elements on one kind of site, as in a solid solution, would usually lower the conductivity, and greatly if their masses differ widely.", "An element's sites are numbered in the order in which the structure lists them.", "The heat capacity and the diffusivity too are the vibrations' alone.", "Wavevectors q are in the reciprocal axes of the conventional cell.", "The remaining notes are on the crystal's structure and ground state.", "In our tests on oxides, the gap in r²SCAN with a U missed measured ones by 0.5 eV on average, and was about as often too wide as too narrow.", "r²SCAN+U can choose the wrong magnetic order, or give one to a crystal that really has none."], "structure": {"cell": {"a": 5.028, "b": 3.107, "c": 7.105, "beta": 103.34}, "sites": [["Al", "2e", 0.1394, 0.25, 0.153], ["V", "2e", 0.2806, 0.25, 0.5867], ["O", "2e", 0.4559, 0.25, 0.3548], ["O", "2e", 0.8037, 0.25, 0.9485], ["O", "2e", 0.9592, 0.25, 0.3497]], "relaxed_in": "r²SCAN+U (U = 1 eV on V)", "starting_structure": "a calculated one from the Alexandria database"}, "values": {"conductivity_W_per_m_K": 11, "conductivity_by_axis_W_per_m_K": {"a": 9.5, "b": 14, "c": 9.7}, "principal_conductivities_W_per_m_K": [8.7, 11, 14], "isotopically_pure_conductivity_W_per_m_K": 11, "conductivity_in_100_nm_grains_W_per_m_K": 8.2, "conductivity_by_axis_within_one_100_nm_grain_W_per_m_K": {"a": 6.9, "b": 11, "c": 6.3}, "frequency_below_which_heat_is_carried_in_100_nm_grains_cm-1": {"50%": 147, "90%": 379}, "percent_of_heat_by_the_lowest_three_branches_in_100_nm_grains": 62, "lattice_thermal_diffusivity_mm2_per_s": 3.3, "isochoric_heat_capacity_MJ_per_m3_K": 3.44, "heat_carriers": {"median_free_path_nm": 21, "median_speed_km_per_s": 4.3, "median_lifetime_ps": 4.4, "percent_of_heat_capacity_that_carries_half_the_heat": 1.2}, "frequency_below_which_heat_is_carried_cm-1": {"50%": 104, "90%": 314}, "percent_of_heat_by_frequency_cm-1": {"0 to 50": 17, "50 to 100": 31, "100 to 150": 16, "150 to 200": 12, "200 to 250": 9, "250 to 300": 4, "300 to 350": 2, "350 to 400": 2, "400 to 450": 1, "450 to 500": 1, "over 500": 4}, "percent_of_heat_by_branch": {"1": 22, "2": 31, "3": 20, "4": 5, "5": 5, "6": 3, "7 to 30": 14}, "modes_that_carry_the_most_heat": [{"branch": 2, "at": "q = (0, 0, 1/7)", "equivalent_wavevectors": 2, "frequency_cm-1": 34, "speed_km_per_s": 5.0, "lifetime_ps": 120, "percent_of_heat": 4.1}, {"branch": 2, "at": "q = (1/9, 0, −1/7)", "equivalent_wavevectors": 2, "frequency_cm-1": 37, "speed_km_per_s": 6.2, "lifetime_ps": 41, "percent_of_heat": 2.2}, {"branch": 2, "at": "q = (0, 1/15, 0)", "equivalent_wavevectors": 2, "frequency_cm-1": 40, "speed_km_per_s": 5.5, "lifetime_ps": 46, "percent_of_heat": 2.0}, {"branch": 2, "at": "q = (1/9, 1/15, −1/7)", "equivalent_wavevectors": 4, "frequency_cm-1": 63, "speed_km_per_s": 5.7, "lifetime_ps": 25, "percent_of_heat": 2.0}, {"branch": 3, "at": "q = (0, 1/15, 1/7)", "equivalent_wavevectors": 4, "frequency_cm-1": 84, "speed_km_per_s": 8.2, "lifetime_ps": 11, "percent_of_heat": 1.8}, {"branch": 3, "at": "q = (0, 1/15, 0)", "equivalent_wavevectors": 2, "frequency_cm-1": 60, "speed_km_per_s": 8.2, "lifetime_ps": 17, "percent_of_heat": 1.6}, {"branch": 3, "at": "q = (1/9, 0, 0)", "equivalent_wavevectors": 2, "frequency_cm-1": 68, "speed_km_per_s": 8.7, "lifetime_ps": 14, "percent_of_heat": 1.6}, {"branch": 3, "at": "q = (1/9, 0, −1/7)", "equivalent_wavevectors": 2, "frequency_cm-1": 70, "speed_km_per_s": 8.6, "lifetime_ps": 15, "percent_of_heat": 1.5}], "heat_capacity_weighted_anharmonic_linewidth_percent_of_frequency": 2.5, "cubic_forces_at_classical_thermal_displacements_percent_of_harmonic": 19, "four_phonon_percent_of_heat_carrying_phonons_scattering": 5, "tunnelling_percent_of_conductivity": 6}, "ground_state": {"method": "r²SCAN+U", "program": "dft", "energy_above_hull_meV_per_atom": 94, "magnetic_order": "antiferromagnetic"}, "notes_on_the_results": {"notes": ["The direction of the lowest principal value lies 37° from a.", "The forces are those of the antiferromagnetic state that was calculated, at 0 K. Its spins or orbitals then have less symmetry than the crystal, so the fit averages the force constants over their domains, and misses the harmonic forces by 0.9%. Heat that the spins carry is left out, and so is their scattering of phonons. That scattering would lower the lattice's part, above all where the spins are disordered. In our test at 300 K, MnF₂, MnO and MnTe, and NiO and Fe₂O₃ with a U, came out at 0.7 to 1.4 times their measured conductivities, but Cr₂O₃ at 3.4 times.", "The conductivity would be 6% higher without four-phonon scattering, and 1% lower in the relaxation-time approximation.", "Our own correction for the longest sound waves, which phono3py's mesh samples poorly, gives 12% of the conductivity.", "The grains' walls are taken to scatter every phonon. The conductivity in grains includes 0.70 W/(m K) of tunnelling, which was calculated again with the walls' scattering added to the modes' widths. The values by axis within one grain include tunnelling.", "Tunnelling isn't calculated again for the mean values without four-phonon scattering and with one isotope of each element, but is held at 0.69 W/(m K).", "By the fitted force constants, the lowest optical mode at Γ is 189 cm⁻¹, moving the atoms mostly along a, with 64% of its kinetic energy on O (46% on O2 and 11% on O1), 22% on V and 14% on Al; and the lowest mode of the waves that double the cell, at q = (0, 0, 1/2), is 38 cm⁻¹, moving the atoms mostly along a, with 52% of its kinetic energy on V, 35% on O (17% on O1 and 14% on O3) and 13% on Al. Under 40 cm⁻¹ the fit can be off by tens of cm⁻¹, and can hide a weak instability. A mode can be low because its atoms are heavy, so these shares needn't show which atom is held most loosely.", "A separate calculation of its harmonic spectrum, by frozen waves, found no imaginary mode at its own wavevectors.", "The remaining notes are on the crystal's structure and ground state.", "Another structure of this formula, one from the Materials Project in space group R-3, lies 71 meV per atom below the crystal."]}, "run_times": {"this_property": ["Drawing of randomly displaced supercells: 3 s on 4 vCPUs (AMD EPYC).", "r²SCAN+U single point, 74 runs (spin-polarised): from 13 s (60 atoms, 4 k-points) to 65 s (100 atoms, 2×2×2 k-mesh) on 16 vCPUs (AMD EPYC), summing to 41 min.", "PBEsol+U single point, 4 runs (20 atoms, spin-polarised): from 10 s (24 k-points, light settings) to 16 s (40 k-points) on 4 vCPUs (AMD EPYC), summing to 49 s.", "PBEsol+U single point (20 atoms, 192 k-points, spin-polarised): 21 s on 16 vCPUs (AMD EPYC).", "PBEsol+U search for the lowest filling of the orbitals, 2 runs (20 atoms, 12 k-points, spin-polarised, light settings): 8 to 14 s each on 4 vCPUs (AMD EPYC).", "PBEsol+U relaxation (20 atoms, 40 k-points, spin-polarised, 5 steps): 18 s on 16 vCPUs (AMD EPYC).", "PBEsol+U single point with band energies, 2 runs (20 atoms, 192 k-points, spin-polarised): 26 s (bands at 155 k-points) and 26 s (bands at 90 k-points) on 16 vCPUs (AMD EPYC).", "PBEsol+U DFPT permittivity and Born charges with their ground state (20 atoms, 72 k-points, further k-points of its own for the field's response, spin-polarised): 28 s on 16 vCPUs (AMD EPYC).", "phono3py and FourPhonon, phonon Boltzmann transport with three-phonon scattering and randomly sampled four-phonon processes, after a fit of force constants to given forces (10 atoms, 945 three-phonon q-points): 5.5 min on 16 vCPUs (AMD EPYC).", "Together these used 13 vCPU-hours."]}}